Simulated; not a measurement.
{"formula": "LiNb5O8", "space_group": "P2_1/c", "property": "refractive index and optical absorption", "method": {"name": "r²SCAN with spin–orbit coupling, by independent particles, with the shift that would give HSE06's gap without the coupling, and without excitons, local fields or phonons", "program": "dft"}, "notes": ["Optical spectrum by independent particles, in the DFT code with r²SCAN and spin–orbit coupling, on the structure that r²SCAN relaxed, without excitons, local fields or phonons. Each transition is smeared by 0.1 eV, which limits how well an onset is placed."], "caution": "Some of these results are doubtful; see the notes after them.", "values": {"refractive_index_at_589_nm": null, "onset_of_direct_absorption_at_1_per_μm_eV": null}, "structure": {"cell": {"a": 8.133, "b": 9.724, "c": 10.068, "beta": 109.6}, "sites": [["Li", "4e", 0.1116, 0.074, 0.4754], ["Nb", "4e", 0.1032, 0.1199, 0.8086], ["Nb", "4e", 0.1218, 0.631, 0.4815], ["Nb", "4e", 0.2914, 0.6207, 0.2923], ["Nb", "4e", 0.294, 0.1091, 0.1043], ["Nb", "4e", 0.4935, 0.1474, 0.8979], ["O", "4e", 0.0919, 0.5004, 0.6445], ["O", "4e", 0.1019, 0.2349, 0.9816], ["O", "4e", 0.1089, 0.5013, 0.1503], ["O", "4e", 0.1042, 0.7499, 0.8144], ["O", "4e", 0.2829, 0.2432, 0.2705], ["O", "4e", 0.2965, 0.7507, 0.1276], ["O", "4e", 0.4897, 0.2267, 0.0786], ["O", "4e", 0.4931, 0.5043, 0.2641]], "relaxed_in": "r²SCAN", "starting_structure": "a calculated one from the Materials Project"}, "ground_state": {"method": "r²SCAN", "program": "dft", "energy_above_hull_meV_per_atom": 124, "magnetic_order": "none"}, "notes_on_the_results": {"notes": ["Since the unshifted direct gap with the coupling is so narrow, none of the figures in these notes is given as a value.", "Every transition is moved up by 0.19 eV, which without the coupling would make the least direct gap 0.29 eV, as in HSE06. The coupling leaves r²SCAN's least direct gap as it is. It leaves r²SCAN's band gap as it is, so the band gap is taken as the 0.23 eV in HSE06.", "Averaged over polarisations, absorption reaches 1 per μm (10⁴ cm⁻¹) at 0.29 eV, which is 0.06 eV above the band gap of 0.23 eV, and 10 per μm at 0.47 eV. At 589 nm (2.10 eV) it is 32 per μm.", "The polarisations' onsets lie close together: their spread, from where one reaches 1 per μm to where all do, is 0.05 eV.", "Up to 7 eV, the mean ε₂, smoothed by 0.1 eV, has peaks of 16 at 0.5 eV, 9.0 at 2.0 eV and 6.5 at 4.5 eV.", "With the ions held, the mean permittivity is 21.81 in the static limit, for a long-wave index of 4.67 and a birefringence of 2.028. At 589 nm the mean refractive index is 2.83 (2.49 perpendicular to the bc plane, 2.94 along b and 3.05 along c), with a birefringence of 0.560. That photon's energy lies above the direct gap, so the index there is the real part of a complex one, and can change fast with the wavelength. The mean index doesn't rise from 656 nm to 486, where it is 3.27 and 2.56, so it has no Abbe number.", "Sunlight (AM1.5G) offers 69.0 mA/cm² above the band gap of 0.23 eV, of which a film 500 nm thick on a mirror, with no reflection at its front, absorbs 68.9 by direct transitions. With only the radiative loss of a perfect absorber with that gap, the film's efficiency would be 2.3%.", "Without the coupling, by the same functional and shift, absorption would reach 1 per μm at 0.29 eV, which is 0.06 eV above its band gap of 0.23 eV; at 589 nm the absorption would be 32 per μm and the index 2.83; the film's efficiency would be 2.3%.", "The shift exceeds the unshifted direct gap with the coupling, so the strength of the absorption near the edge is uncertain. With the coupling the unshifted direct gap is under 0.15 eV. In this sum one k-point at so narrow a gap stands for its whole cell of the mesh, or is missed, so the absorption near the edge and the permittivity can be out several times over.", "The remaining notes are on the crystal's structure and ground state.", "In r²SCAN, a gap as narrow as this crystal's is often half the real one, or less."], "on_the_method": {"known_error": "Our tests don't cover a spectrum that fails its checks."}}, "run_times": {"this_property": ["r²SCAN single point (56 atoms, 16 k-points): 31 s on 4 vCPUs (Intel Xeon 6975P-C).", "r²SCAN single point (56 atoms, 60 k-points): 31 s on 16 vCPUs (Intel Xeon).", "HSE06 single point with band energies, 2 runs (56 atoms, 12 k-points): 50 s (bands at 8 k-points) and 60 s (bands at 5 k-points) on 32 vCPUs (AMD EPYC).", "HSE06 single point (56 atoms, 12 k-points): 47 s on 32 vCPUs (AMD EPYC).", "r²SCAN+SOC single point with band energies (56 atoms, 40 k-points, with a search for the band edges over many further k-points): 94 s on 16 vCPUs (AMD EPYC).", "r²SCAN+SOC ground state and band symmetries (56 atoms, 4×4×4 k-mesh): 32 min on 16 vCPUs (AMD EPYC).", "r²SCAN+SOC single point with independent-particle optics (56 atoms, 20 k-points, 160-point k-mesh for the optics, 988 bands): 26 min on 16 vCPUs (AMD EPYC).", "r²SCAN single point with independent-particle optics, 2 runs (56 atoms, 494 bands): 3.1 min (20 k-points, 160-point k-mesh for the optics) and 4.2 min (90 k-points, k·p interpolation between the k-points) on 16 vCPUs (AMD EPYC).", "Together these used 19 vCPU-hours."]}}